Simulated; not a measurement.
{"formula": "Pb4O(PO4)2", "space_group": "P2_1/c", "property": "orbital make-up of the electronic states", "method": {"name": "r²SCAN, with Löwdin's projections of the states", "program": "our DFT code", "known_error": "In our tests on 61 crystals, our DFT code and VASP agreed within 0.05 eV on a centre and 1 point on a share nine times in ten, but another choice of orbitals often changes a share by 10 to 60% of itself, and typically moves a centre by 0.1 eV, or by 0.3 for an early metal's d and 0.7 for a metal's p."}, "notes": ["Our DFT code projects the states on free atoms' orbitals, made orthogonal by Löwdin's method, and our own script averages over energy, so counts and shares are approximate.", "A shell's centre is the mean energy of the middle 80% of its filled states, over all its element's atoms, and its marks are the means around their 10% and 90% points. Its count includes its share of the bonds, so a formally empty shell has one too.", "What a shell has below the lowest energy that is counted, as in the 2s bands of N, O and F, is left out, so its count can be short.", "Energies are from the valence-band top, and states are counted down to −12 eV, or −17 for Pb 6s. A shell may have gaps between its marks, so its centre is a mean and needn't be a level. Weight in a distant band can pull a mark far out, and the centre too.", "The shares of the highest filled and the lowest empty state are means over any states that are degenerate with them. Those within 0.3 eV can differ, since a flatter band nearby can outweigh that state.", "The rest of the states lies in shells that aren't named, such as most elements' outer s, or in no orbital, as between the atoms.", "These states are calculated without spin–orbit coupling, which would split Pb 6p.", "The remaining notes are on the crystal's structure and ground state.", "The gap in r²SCAN is typically 20 to 30% too narrow, by our tests.", "With spin–orbit coupling a gap in r²SCAN is usually too narrow, so it needn't be nearer the real one than the gap without."], "caution": "The crystal's structure or ground state is in some doubt; see the notes after the results.", "structure": {"cell": {"a": 9.498, "b": 7.172, "c": 14.604, "beta": 104.48}, "sites": [["Pb", "4e", 0.0355, 0.1998, 0.3516], ["Pb", "4e", 0.2827, 0.5138, 0.6123], ["Pb", "4e", 0.3144, 0.5027, 0.0849], ["Pb", "4e", 0.3263, 0.7281, 0.3315], ["P", "4e", 0.0324, 0.7065, 0.4028], ["P", "4e", 0.3689, 0.2338, 0.8136], ["O", "4e", 0.0279, 0.005, 0.11], ["O", "4e", 0.0669, 0.7254, 0.8089], ["O", "4e", 0.0801, 0.1684, 0.5702], ["O", "4e", 0.1805, 0.7149, 0.4762], ["O", "4e", 0.2322, 0.7111, 0.1735], ["O", "4e", 0.2544, 0.1016, 0.838], ["O", "4e", 0.2932, 0.0779, 0.2811], ["O", "4e", 0.4277, 0.1438, 0.7336], ["O", "4e", 0.5009, 0.7409, 0.0999]], "relaxed_in": "r²SCAN", "starting_structure": "a measured one from the Crystallography Open Database"}, "values": {"filled_shells": {"Pb 6s": {"electrons_per_atom": 1.8, "centre_eV": -5.26, "lower_mark_eV": -8.0, "upper_mark_eV": -0.7}, "Pb 6p": {"electrons_per_atom": 1.0, "centre_eV": -3.02, "lower_mark_eV": -6.4, "upper_mark_eV": -0.7}, "P 3p": {"electrons_per_atom": 1.1, "centre_eV": -5.07, "lower_mark_eV": -6.6, "upper_mark_eV": -3.1}, "O 2p": {"electrons_per_atom": 5.0, "centre_eV": -2.81, "lower_mark_eV": -6.4, "upper_mark_eV": -0.7}}, "shares_within_0.3_eV_of_the_valence_band_top_percent": {"O 2p": 73, "Pb 6s": 17, "Pb 6p": 8, "the rest": 2}, "shares_within_0.3_eV_of_the_conduction_band_bottom_percent": {"Pb 6p": 71, "O 2p": 8, "Pb 6s": 4, "P 3p": 2, "the rest": 16}, "shares_of_the_highest_filled_state_percent": {"O 2p": 73, "Pb 6s": 19, "Pb 6p": 7, "the rest": 1}, "shares_of_the_lowest_empty_state_percent": {"Pb 6p": 72, "O 2p": 5, "P 3p": 2, "Pb 6s": 2, "the rest": 19}}, "ground_state": {"method": "r²SCAN", "program": "our DFT code", "energy_above_hull_meV_per_atom": 0, "magnetic_order": "none"}, "notes_on_the_results": {"notes": ["The remaining notes are on the crystal's structure and ground state.", "The ground state's band edges weren't searched for again with spin–orbit coupling, so its gap with that may be too wide."]}, "run_times": {"this_property": ["Our DFT code, r²SCAN single point with density of states (60 atoms, 36 k-points, 192-point k-mesh for the density of states): 5.3 min on 16 vCPUs (AMD EPYC)."]}}